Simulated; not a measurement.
{"formula": "Ti3AlC4", "space_group": "Pm-3m", "property": "phonon-limited electrical resistivity", "method": {"name": "Harmonic phonons and their coupling to the electrons by linear response in r²SCAN, without spin–orbit coupling, and then the Boltzmann equation, whose result our own script scales to the converged plasma energy", "program": "dft", "known_error": "In our tests it gave 0.35 to 1.6 times the measured resistivities of 37 compounds, and typically 0.85 times."}, "notes": ["The resistivity is the ordered model's. Scattering by disorder is left out, and can far outweigh the phonons', so the disordered alloy's may be many times higher.", "The mesh of phonons stands for a supercell 13 Å wide. The electrons' smearing of 0.4 eV, with which the phonons were calculated, can hide a weak charge-density wave.", "The wire is a square one along an edge of the cubic cell, whose walls scatter every electron diffusely. Wires in other directions may differ: in our two tests on cubic metals, they gave up to 7% more in NiAl, and about twice as much in ReO₃.", "In our tests on 20 superconductors, λ in r²SCAN was typically 1.5 times the value inferred from experiment."], "caution": "Some of these results are doubtful; see the notes after them.", "values": {"resistivity_300K_microohm_cm": 17, "resistivity_rise_300K_percent_per_K": 0.5, "resistivity_77K_microohm_cm": 0.77, "resistivity_of_8nm_wire_along_best_of_three_axes_300K_microohm_cm": 29, "current_weighted_mean_free_path_300K_nm": 8.1, "drude_lifetime_300K_fs": 13, "electronic_thermal_conductivity_by_wiedemann_franz_300K_W_per_m_K": 43, "plasma_energy_eV": 4.7, "root_mean_square_fermi_speed_1e6_m_per_s": 0.51, "states_of_both_spins_at_fermi_level_per_eV_per_atom": 0.34, "electron_phonon_coupling_lambda": 0.42, "transport_electron_phonon_coupling": 0.42, "phonon_energy_below_which_half_of_the_transport_coupling_lies_meV": 39, "phonon_energy_below_which_half_of_the_resistivity_at_77K_lies_meV": 29}, "structure": {"cell": {"a": 4.314}, "sites": [["Ti", "3c", 0, 0.5, 0.5], ["Al", "1a", 0, 0, 0], ["C", "1b", 0.5, 0.5, 0.5], ["C", "3d", 0.5, 0, 0]], "relaxed_in": "r²SCAN", "starting_structure": "an ordered model of a disordered alloy, made by putting other elements into a structure from the Materials Project or the Crystallography Open Database and relaxing it with the learned potential PET-OMat"}, "ground_state": {"method": "r²SCAN", "program": "dft", "energy_above_hull_meV_per_atom": 233, "magnetic_order": "none"}, "notes_on_the_results": {"notes": ["In μΩ cm, the resistivity is 1207 times the transport coupling, λ_tr, over the square of the plasma energy in eV, times 0.76 for how fully 300 K excites the phonons, and times 0.99 for the rest: the current favours the states that scatter least, and the bands change within kT of the Fermi level. The rise with temperature and the value at 77 K are by Ziman's formula, which at 77 K lay 10 to 80% above the full Boltzmann equation in our tests.", "The mean free path isn't scaled to the converged plasma energy, and its convergence with the mesh for the Fermi surface wasn't checked. With an eighth of the points on the mesh for the Fermi surface, the resistivity comes out 3% lower, and the wire's differs by 2%. The full mesh's density of states is within 3% of the converged one. The phonons' own mesh wasn't refined. The phonons were calculated directly at none of the wavevectors that would double the primitive cell, so an instability there could be missed."]}, "run_times": {"this_property": ["r²SCAN single point, 2 runs (8 atoms): 4 s (108 k-points) and 4 s (1,024 k-points) on 4 vCPUs (AMD EPYC).", "r²SCAN relaxation (8 atoms, 500 k-points, 4 steps): 4 s on 4 vCPUs (AMD EPYC).", "r²SCAN DFPT electron–phonon coupling with its ground state, Boltzmann resistivity and Eliashberg equations (8 atoms, 9×9×9 k-mesh, 3×3×3 q-mesh, 20×20×20 fine k- and q-mesh): 29 min on 16 vCPUs (AMD EPYC).", "Together these used 7.9 vCPU-hours."]}}